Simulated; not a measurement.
{"film": "amorphous Ga₂O₃", "guest": "Fe", "charge": "+3", "method": "Plane-wave PAW DFT in our DFT code, at Γ, in fixed periodic cells with one added atom of the guest. Many starts were proposed by a learned potential, and r²SCAN found every structure here, with a cutoff of 330 eV, coarse grids and a held total spin. Energies are single points at those structures, with a free spin and the program's search for lower electronic states, in r²SCAN, r²SCAN+rVV10 and PBEsol at 570 eV, and in HSE06 and DD-PBE0 at 510 eV. (The cutoffs are smooth, and the program's warnings quote their upper ends, 10% higher.) Another method may prefer another site, spin or path than r²SCAN's. DD-PBE0 is PBE0 with 1/ε∞ of exact exchange, here 0.29. A full shell with a wide gap was tested for a magnetic state only in r²SCAN. There is no spin–orbit coupling, and no thermal or zero-point term. A cell's highest filled and lowest empty Kohn–Sham levels are given where they lie at the guest, shifted for its images, which can put them outside the gap.", "cells": "The film is modelled by 6 periodic cells, with no surface, which were chosen from 8 for a low energy and a wide gap. First the learned potential PET-MAD-S 1.6 quenched them from the melt at a median rate of about 50 K/ps, with springs to keep hot anions from pairing. r²SCAN, in an earlier build of our DFT code, then aged each by keeping whichever of over 100 local disturbances lowered it, and r²SCAN+rVV10 relaxed it to zero stress. This record uses 2 of them.", "check_against_measurements": "This film and charge haven't been checked. In the method's main check, which it missed, singly charged ions' barriers in SiO₂ and As₂Se₃ were about a quarter too low. Six looser comparisons were from 56% too low to 31% too high, and four disputed or doubtful measurements were missed by factors of 2 to 9.", "known_errors": "Cells' barriers scatter by a median 21% of their mean. A missed chain leaves a barrier too high, and a missed site too low. Searched twice as hard from another seed, 11 barriers under 2.8 eV moved by a mean of 7% (37% at worst). Higher ones are usually too high: 11 moved by a mean of 12% (39% at worst), mostly downwards. The RPA, at r²SCAN's structures, differed from 113 full shells' barriers by a mean of 4%, and VASP's r²SCAN from 14 barriers by 1%. In cells four times as large, 9 barriers at charge +1 moved by a mean of 1.4%, and 3 other saddles weren't found again. Real films have rarer and deeper traps, and other defects, than a few small cells do.", "film_alone": {"atoms_in_a_cell": {"Ga": 42, "O": 63}, "density_g_per_cm3": 5.33, "r²SCAN_permittivity_at_Γ_as_a_median_of_three_cells": {"static": 11.27, "optical": 3.47}, "gap_at_Γ_eV": {"r²SCAN": 2.6, "r²SCAN+rVV10": 2.55, "PBEsol": 1.95, "HSE06": 3.78, "DD-PBE0": 4.93}}, "definitions": "A cell's barrier is the highest top on the lowest chain of hops found that takes the guest from its lowest site to a site at least 10 Å away, and counts from the lowest site. The search, in r²SCAN, pulled the guest from the low sites in many directions, ran elastic bands between some of them, converged the saddles that mattered, and relaxed to both sides of each. The other methods were run only at the first site and r²SCAN's one or two highest tops, so they can miss their own highest. It's that atom's own barrier, with no field and no other defect. The charge is the whole cell's, and the barrier has no correction for its images. The film's strain energy is that of its atoms as they stand, with the guest taken away, over the untouched film. Its lasting change compares the last site with the first, each emptied and relaxed. Two of the film's atoms count as bonded up to 0.33 Å over their covalent radii's sum, unless both are Si, Ge, B or P and they share two or more N, O or C neighbours. A bond is listed as broken or made only if their distance also changes by over 0.5 Å, and a metal's contacts with metals, Si or Ge aren't listed.", "this_charge's_mean_energy_over_the_stablest_at_mid-gap_eV": {"r²SCAN": 0.0, "HSE06": 0.0}, "methods_spread_percent_of_r²SCAN's": 10, "methods_agree_on_the_cells'_order": true, "rates": {"about": "log₁₀ of the rate a second of such a move, from each method's mean barrier, with an assumed prefactor of 10¹³ a second, no field, and the film and the charge unchanged. An error of 0.2 eV is 1.5 powers of ten at 400 °C.", "100 °C": {"r²SCAN": -37.6, "r²SCAN+rVV10": -37.6, "PBEsol": -33.3, "HSE06": -38.5, "DD-PBE0": -38.6, "r²SCAN's_slowest_and_fastest_cells": [-38.3, -37.0]}, "400 °C": {"r²SCAN": -15.1, "r²SCAN+rVV10": -15.1, "PBEsol": -12.7, "HSE06": -15.5, "DD-PBE0": -15.6, "r²SCAN's_slowest_and_fastest_cells": [-15.5, -14.7]}}, "by_cell": {"cell 1": {"search": "4 paths that a learned potential proposed, 326 pulls and 19 bands met 189 sites and 37 converged saddles, in 15,426 force calls, of which the last 4,919 gained little or nothing.", "r²SCAN": {"lowest_site": {"film's_bonds_changed": {"broken": {"Ga–O": 7}, "made": {"Ga–O": 5}}, "neighbours_Å": "O 1.87, O 1.93, O 1.98, O 2.00, O 2.29, O 2.50", "guest's_Bader_charge_e": 1.84, "cell's_moment_μB": 5.0, "guest's_Hirshfeld_moment_μB": 4.08, "highest_filled_level": {"over_the_film's_valence_edge_eV": -0.46, "share_on_the_guest": 0.31}, "lowest_empty_level": {"over_the_film's_valence_edge_eV": 1.23, "share_on_the_guest": 0.84}, "film's_strain_energy_eV": 4.47, "atoms_within_3.6_Å_of_the_guest_xyz": "O 0.42 -1.77 -0.42; O -1.12 0.32 -1.54; O -1.58 -0.62 1.03; O -0.41 1.85 0.64; O 2.04 0.55 -0.89; O 1.47 0.54 1.95; Ga 1.92 -1.35 -1.53; Ga 1.38 2.32 1.30; Ga -2.15 1.43 1.52; Ga -2.97 -0.83 -0.46; Ga -0.87 -0.52 -3.13; Ga -1.38 -2.17 2.07; O 0.97 -0.65 -3.09; Ga 0.28 -0.02 3.29; O -3.15 1.08 -0.09; Ga -2.51 1.65 -1.71; Ga -0.70 -3.34 -0.70; Ga 2.06 2.11 -1.96; O 1.38 3.27 -0.59"}, "highest_top": {"distance_from_the_lowest_site_Å": 9.2, "film's_bonds_changed_since_then": {"broken": {"Ga–O": 9}, "made": {"Ga–O": 7}}, "neighbours_Å": "O 1.83, O 1.84, O 1.92, O 2.08, O 2.42", "guest's_Bader_charge_e": 1.78, "cell's_moment_μB": 5.0, "guest's_Hirshfeld_moment_μB": 4.02, "lowest_empty_level": {"over_the_film's_valence_edge_eV": 0.72, "share_on_the_guest": 0.85}, "film's_strain_energy_eV": 6.36, "atoms_within_3.6_Å_of_the_guest_xyz": "O 1.38 1.02 0.64; O -1.78 0.04 0.46; O 0.42 -1.69 -0.79; O -0.77 0.57 -1.85; O 0.52 -0.96 2.16; Ga -2.49 0.16 -1.23; Ga 2.20 -0.50 1.67; Ga 0.41 2.61 1.00; Ga -1.10 -2.66 -0.31; Ga -0.36 -1.01 -2.84; O -2.12 -1.66 -1.62; O -0.99 2.01 2.21; Ga -2.53 0.60 2.04; O -0.52 3.28 -0.47; Ga 2.13 -2.56 -0.81; O -1.99 -2.56 1.19; O 1.19 1.98 -2.61; O 2.82 -1.95 0.71"}, "hops": [{"top_eV": 3.41, "neighbours_at_the_top_Å": "O 1.79, O 1.93, O 1.96, O 2.06", "next_site_eV": 1.02, "neighbours_there_Å": "O 1.92, O 1.94, O 2.01, O 2.03, O 2.09, O 2.45", "guest_moves_Å": 2.9, "film's_largest_move_Å": 3.4, "lesser_sites_passed": 1}, {"top_eV": 3.4, "neighbours_at_the_top_Å": "O 1.83, O 1.85, O 1.93, O 1.97", "next_site_eV": 2.98, "neighbours_there_Å": "O 1.90, O 1.91, O 1.94, O 1.97, O 2.13", "guest_moves_Å": 3.5, "film's_largest_move_Å": 0.7, "lesser_sites_passed": 2}, {"top_eV": 3.58, "neighbours_at_the_top_Å": "O 1.82, O 1.86, O 1.88, O 2.21, O 2.24", "next_site_eV": 1.76, "neighbours_there_Å": "O 1.91, O 1.93, O 1.98, O 2.04, O 2.06, O 2.39", "guest_moves_Å": 3.3, "film's_largest_move_Å": 1.1, "lesser_sites_passed": 3}, {"top_eV": 3.8, "neighbours_at_the_top_Å": "O 1.83, O 1.84, O 1.92, O 2.08, O 2.42", "next_site_eV": 3.1, "neighbours_there_Å": "O 1.84, O 1.87, O 1.88, O 1.94", "guest_moves_Å": 2.4, "film's_largest_move_Å": 1.6, "lesser_sites_passed": 1}, {"top_eV": 3.31, "neighbours_at_the_top_Å": "O 1.83, O 1.87, O 1.91, O 1.93", "next_site_eV": 3.17, "neighbours_there_Å": "O 1.84, O 1.95, O 1.95, O 1.99, O 2.03", "guest_moves_Å": 0.7, "film's_largest_move_Å": 0.8}], "film's_bonds_changed_at_the_end": {"broken": {"Ga–O": 10}, "made": {"Ga–O": 10}}, "lasting_change_in_the_film_eV": -0.71}}, "cell 2": {"search": "10 paths that a learned potential proposed, 601 pulls and 22 bands met 314 sites and 50 converged saddles, in 24,735 force calls, of which the last 5,221 gained little or nothing. It had gone on from a lower site that was found after it first ended.", "r²SCAN": {"lowest_site": {"film's_bonds_changed": {"broken": {"Ga–O": 21}, "made": {"Ga–O": 17}}, "neighbours_Å": "O 1.85, O 1.92, O 2.00, O 2.03, O 2.18", "guest's_Bader_charge_e": 1.8, "cell's_moment_μB": 5.0, "guest's_Hirshfeld_moment_μB": 4.05, "highest_filled_level": {"over_the_film's_valence_edge_eV": -0.56, "share_on_the_guest": 0.31}, "lowest_empty_level": {"over_the_film's_valence_edge_eV": 1.48, "share_on_the_guest": 0.79}, "film's_strain_energy_eV": 4.47, "atoms_within_3.6_Å_of_the_guest_xyz": "O -0.37 0.62 1.70; O 1.10 1.27 -0.92; O 1.61 -1.18 0.08; O -1.01 -1.66 0.59; O -1.25 0.77 -1.61; Ga 0.42 0.46 -2.65; Ga -0.94 -1.13 2.52; Ga 2.20 -1.18 1.82; Ga -0.76 2.45 1.89; Ga -0.70 -3.16 -0.42; Ga 2.07 -2.05 -1.58; Ga -1.32 2.68 -1.44; O 2.02 -0.53 -2.67; O -1.86 2.82 0.34; O 0.86 -1.85 2.84; Ga 2.83 1.80 -1.10"}, "highest_top": {"distance_from_the_lowest_site_Å": 7.8, "film's_bonds_changed_since_then": {"broken": {"Ga–O": 13}, "made": {"Ga–O": 9}}, "neighbours_Å": "O 1.84, O 1.85, O 1.94, O 2.04", "guest's_Bader_charge_e": 1.75, "cell's_moment_μB": 5.0, "guest's_Hirshfeld_moment_μB": 3.99, "lowest_empty_level": {"over_the_film's_valence_edge_eV": 0.69, "share_on_the_guest": 0.81}, "film's_strain_energy_eV": 5.38, "atoms_within_3.6_Å_of_the_guest_xyz": "O 0.94 0.13 1.58; O -0.19 0.66 -1.72; O -1.93 -0.10 0.17; O 1.12 -1.64 -0.49; Ga -1.78 -0.48 -1.74; Ga -0.73 -0.68 2.51; O -0.28 2.75 0.33; Ga 1.05 2.30 1.57; O -0.23 -2.29 1.96; O -1.43 -2.24 -1.67; O 2.17 2.27 0.03; Ga 0.80 2.80 -1.21; Ga 2.81 -1.04 -1.01; O -1.35 1.01 2.86; Ga 1.16 -3.03 0.85; Ga 2.75 -0.42 1.94; Ga 0.99 0.58 -3.21; O 3.58 0.04 0.35"}, "hops": [{"top_eV": 3.65, "neighbours_at_the_top_Å": "O 1.86, O 1.99, O 2.02, O 2.06, O 2.11", "next_site_eV": 1.13, "neighbours_there_Å": "O 1.84, O 1.86, O 1.98, O 2.00", "guest_moves_Å": 2.5, "film's_largest_move_Å": 1.9, "lesser_sites_passed": 2}, {"top_eV": 2.39, "neighbours_at_the_top_Å": "O 1.76, O 1.84, O 1.88", "next_site_eV": 2.08, "neighbours_there_Å": "O 1.91, O 2.02, O 2.03, O 2.08, O 2.46", "guest_moves_Å": 2.6, "film's_largest_move_Å": 1.4, "lesser_sites_passed": 2}, {"top_eV": 2.89, "neighbours_at_the_top_Å": "O 1.83, O 1.97, O 2.10, O 2.24", "next_site_eV": 2.56, "neighbours_there_Å": "O 1.86, O 1.95, O 2.07, O 2.09, O 2.57", "guest_moves_Å": 1.0, "film's_largest_move_Å": 1.1}, {"top_eV": 2.87, "neighbours_at_the_top_Å": "O 1.80, O 1.89, O 1.92", "next_site_eV": 2.03, "neighbours_there_Å": "O 1.82, O 1.90, O 1.93, O 2.25, O 2.53", "guest_moves_Å": 2.0, "film's_largest_move_Å": 1.3, "lesser_sites_passed": 2}, {"top_eV": 2.77, "neighbours_at_the_top_Å": "O 1.80, O 1.80, O 1.89, O 2.52", "next_site_eV": 2.57, "neighbours_there_Å": "O 1.86, O 1.86, O 1.96, O 2.07, O 2.20", "guest_moves_Å": 1.7, "film's_largest_move_Å": 0.6}, {"neighbours_at_the_top_Å": "O 1.84, O 1.85, O 1.94, O 2.04", "next_site_eV": 2.5, "neighbours_there_Å": "O 1.82, O 1.86, O 1.87, O 1.97", "guest_moves_Å": 3.7, "film's_largest_move_Å": 1.2, "lesser_sites_passed": 2}], "film's_bonds_changed_at_the_end": {"broken": {"Ga–O": 9}, "made": {"Ga–O": 8}}, "lasting_change_in_the_film_eV": -1.2}}}, "run_times": ["further relaxations at one charge, in r²SCAN at the searches' cutoff, in our DFT code, 2 runs (106 atoms): 107 to 123 s each on one H100.", "a stretch of the search for hops, in r²SCAN at the searches' cutoff, in our DFT code, 6 runs (106 atoms): 565 to 2,713 s each on one H100.", "searches for saddles and their ends with a learned potential, and not DFT, 6 runs (106 atoms): 242 to 457 s each on one shared H100.", "saddles from proposed paths, in r²SCAN at the searches' cutoff, in our DFT code, 3 runs (106 atoms): 56 to 128 s each on one H100.", "bands that could complete a lower chain, in r²SCAN at the searches' cutoff, in our DFT code, 2 runs (106 atoms): 51 to 58 s each on one H100.", "single points in r²SCAN, with the search for lower states, in our DFT code, 9 runs (105 to 106 atoms): 40 to 982 s each on 8 vCPUs (AMD EPYC 9755).", "single points in r²SCAN, then r²SCAN+rVV10, then PBEsol, with the search for lower states, in our DFT code, 5 runs (106 atoms): 236 to 471 s each on 8 vCPUs (AMD EPYC 9755).", "single points in HSE06, then DD-PBE0, with the search for lower states, in our DFT code, 5 runs (106 atoms): 27 to 45 s each on one H100.", "relaxations of the film with the guest taken out, in r²SCAN at the searches' cutoff, in our DFT code, 3 runs (105 atoms): 153 to 359 s each on 4 vCPUs (AMD EPYC 9755)."]}